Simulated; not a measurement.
{"formula": "Ca2AgTaO6", "space_group": "P2_1/m", "property": "Bader charges", "method": {"name": "r²SCAN, with Bader's analysis of the density", "program": "our DFT code", "known_error": "In our tests on over 100 crystals, our DFT code's and VASP's mean charges of an element differed by 0.01 e in the median, and by about 0.3 e at most, in perchlorates, where our DFT code's match a calculation with all the electrons."}, "notes": ["Sites are numbered by element in the order of the structure's list, and are given only where an element's atoms differ by 0.05 e or more.", "A Bader charge is not an oxidation state: in a salt it's usually smaller, and in an alloy it also counts how the atoms share the space.", "Our own script averages the atoms' charges, and gives any maximum of the density on a bond between two like atoms of a non-metal or metalloid to those atoms.", "The values leave out spin–orbit coupling.", "The remaining notes are on the crystal's structure and ground state.", "In our tests on oxides and fluorides of Cu or Ag that is beyond divalent, the gap in r²SCAN was typically 45 to 65% narrower than HSE06's, which may itself be too wide."], "structure": {"cell": {"a": 5.888, "b": 7.519, "c": 5.969, "beta": 102.72}, "sites": [["Ag", "2a", 0, 0, 0], ["Ca", "2e", 0.035, 0.25, 0.5519], ["Ca", "2e", 0.5262, 0.25, 0.0693], ["Ta", "2d", 0.5, 0, 0.5], ["O", "2e", 0.1097, 0.25, 0.9444], ["O", "2e", 0.3954, 0.25, 0.4539], ["O", "4f", 0.2343, 0.5498, 0.6338], ["O", "4f", 0.3291, 0.5455, 0.1725]], "relaxed_in": "r²SCAN", "starting_structure": "a calculated one from the Materials Project"}, "values": {"mean_charges_e": {"Ag": 1.17, "Ca": 1.61, "Ta": 2.99, "O": -1.23}, "charges_of_unlike_sites_e": {"O1": -1.03, "O2": -1.34, "O3": -1.33, "O4": -1.17}, "mean_basin_volumes_Å3": {"Ag": 15.1, "Ca": 11.9, "Ta": 8.9, "O": 13.5}}, "ground_state": {"method": "r²SCAN", "program": "our DFT code", "energy_above_hull_meV_per_atom": 63, "magnetic_order": "none"}, "run_times": {"this_property": ["Our DFT code, r²SCAN single point with Bader charges (20 atoms, 150 k-points): 16 s on 16 vCPUs (AMD EPYC)."]}}